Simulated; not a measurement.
{"material": "amorphous SiO₂/largely crystalline HfO₂ with an oxide layer of 75% Ho and 25% Gd", "family": "dipole layers between amorphous silica and largely crystalline hafnia", "design": {"dopant": "Ho", "codopant": "Gd", "share": 25}, "added_cations_1e14_per_cm2": {"Gd": 1.81, "Ho": 5.44}, "method": "Learned potentials made this structure. NEP89 quenched the two films, and PET-MAD relaxed them, and then, with every mass set to 25 u, melted the middle of the stack at 5000 K, held it at 3200 K for 4.5 ps, cooled it to 1400 K in 9 ps and then to 100 K, and relaxed it. r²SCAN in VASP at 420 eV (PAW, Γ point, dipole correction) then relaxed it for up to 12 steps, towards 0.12 eV/Å. Atoms tagged 0 stayed where the potentials put them, and those tagged 2 moved as one body. A threshold shift is the vacuum step of a blank, which is the same stack with a layer of HfO₂, less this stack's. The learned potential is poor for open 4f shells, so it melted Y in place of Gd, and only the DFT relaxation tells the two apart. There Gd is trivalent, with its 4f electrons held in the core, so their levels are left out of the gap. The learned potential is poor for open 4f shells, so it melted Y in place of Ho, and only the DFT relaxation tells the two apart. There Ho is trivalent, with its 4f electrons held in the core, so their levels are left out of the gap. Our DFT code has no PAW file of Eu, Gd or Yb with 4f in the core, so VASP calculated these cells. The undoped ones are our DFT code's.", "check_against_measurements": "This method missed its check: for six elements, differences between mean shifts were 0.32 V off, where 0.25 was allowed and predicting no change gives 0.44. That supports a large change's direction, and not its size. The other quantities are unchecked. Measured with Gd alone, in other stacks: about −0.35 V from a cap of unknown dose, though +0.11 V without the gate's silicon overlayer (Caraveo-Frescas et al., Applied Physics Letters, 2012). No measured shift was compared for Ho.", "limits": "There is no silicon channel, gate metal or fixed charge, and the layer was put at the interface by hand. The potentials have no explicit long-range electrostatics. PET-MAD's energies favour large dipoles more than r²SCAN's do, so it probably exaggerates differences between layers. The slab's free faces can set its gap. The melt's height is fixed by an assumed volume for each oxide, which the added thickness mostly repeats.", "note": "This is one small glass. Its step scatters from glass to glass by 0.6 to 1.2 V, depending on the layer, so only the mean of many is a prediction. A state's shares are of its weight inside VASP's PAW spheres, and another division would give other shares.", "caution": "Some of these results are doubtful; see the notes after them.", "zero_of_the_shifts": "The blank only adds HfO₂ to HfO₂, which should shift nothing, yet its vacuum step lies 0.26 ± 0.05 V from that of the stack with no layer, for an unknown cause. So the zero of these shifts is unsure by about that much, and those from the blank were mostly more negative than the measured ones. This layer's mean shift is negative from the blank and positive from the stack with no layer, so the calculation doesn't show which way it moves a threshold.", "threshold_shift_of_all_cells_V": {"mean": -0.245, "standard_error": 0.076, "cells": 127, "mean_from_the_stack_with_no_layer": 0.015}, "r2SCAN": {"vacuum_step_hafnia_less_silica_eV": -1.599, "slab_gap_eV": 3.263, "highest_filled_state_shares": {"Si": 0.0, "O": 0.94, "Hf": 0.0, "Ho": 0.02, "Gd": 0.03}, "lowest_empty_state_shares": {"Si": 0.0, "O": 0.16, "Hf": 0.83, "Ho": 0.01, "Gd": 0.01}, "threshold_shift_V": 0.071, "largest_force_left_eV_per_angstrom": 0.11, "dopants": {"Gd": {"effective_coordination_number": 4.99, "oxygen_bond_angstrom": 2.298, "share_of_its_oxygens_on_Si": 0.5, "share_of_its_oxygens_on_Hf": 0.58}, "Ho": {"effective_coordination_number": 5.42, "oxygen_bond_angstrom": 2.235, "share_of_its_oxygens_on_Si": 0.45, "share_of_its_oxygens_on_Hf": 0.59}}, "Si_O_Si_bridges": 40, "oxygens_on_one_Si": 16, "O_O_bonds": 0}, "structure_from_the_learned_potentials": {"cell_angstrom": [10.5, 10.5, 29.0], "elements": "Si O O O O O O O O O Si O Si O O Si Si Si O O O O Si O O O O O Si O O Si O O O Si Si O O O O O O O O Si O Si O O Si Si Si O Si Si Si Si O O Si O O Si O O O Si O O Si O O O Hf Hf Hf O O Hf Hf O O O O Hf O O O Hf O O Hf O O O Hf O O Hf Hf Hf O Hf O O O O Hf O Hf O O O Hf Hf O O O O Hf O Hf O Hf O O O O Hf O O O O O O O Hf O O O O Hf Hf O Ho O O O O Ho O Gd Ho O O Gd Ho O O Ho Ho O O", "tags": "10111111100010110000100100100100111111000100100010111111100011001100011121121111111122221112121212122121122122222111212221212212122211211121122211111111111111111111", "positions_angstrom": [[5.181, 5.068, 11.714], [1.604, 3.578, 8.507], [8.261, 9.527, 9.554], [1.919, 2.957, 11.021], [9.407, 8.14, 11.619], [7.838, 0.372, 11.918], [0.038, 9.25, 16.415], [4.372, 6.176, 10.761], [5.486, 10.309, 10.606], [5.848, 6.997, 8.87], [1.526, 3.075, 6.974], [8.261, 9.441, 5.243], [9.233, 1.014, 11.401], [1.726, 1.472, 6.909], [0.564, 2.994, 14.939], [9.979, 1.872, 14.225], [8.939, 3.014, 5.889], [4.393, 4.19, 6.916], [9.164, 0.213, 7.366], [5.529, 4.785, 5.857], [2.925, 9.754, 10.041], [5.599, 0.946, 6.071], [9.341, 0.075, 5.748], [1.181, 3.959, 18.065], [7.541, 5.536, 7.427], [2.897, 3.779, 6.31], [4.402, 5.486, 13.169], [0.413, 10.182, 5.486], [8.28, 0.438, 8.686], [0.362, 0.562, 14.121], [4.138, 5.215, 8.149], [7.196, 8.347, 5.875], [1.452, 8.481, 12.363], [6.877, 8.469, 11.586], [0.044, 10.492, 11.413], [3.688, 9.696, 15.788], [2.121, 8.734, 9.039], [10.07, 4.048, 10.274], [1.435, 9.415, 7.726], [3.192, 10.084, 5.838], [8.231, 4.339, 5.186], [9.545, 2.218, 12.533], [5.116, 2.912, 7.612], [6.744, 0.899, 8.401], [8.252, 6.919, 9.722], [7.1, 5.345, 5.867], [7.702, 2.66, 6.913], [7.386, 6.855, 8.371], [0.794, 8.327, 9.863], [7.171, 6.848, 5.187], [1.156, 4.076, 10.026], [4.338, 6.464, 9.139], [3.443, 2.448, 11.19], [4.554, 3.62, 11.341], [4.266, 0.103, 9.617], [8.148, 8.288, 10.609], [6.418, 10.018, 11.913], [1.708, 10.411, 6.47], [7.702, 8.119, 7.404], [9.097, 1.572, 5.097], [4.702, 4.657, 14.592], [3.519, 1.529, 12.53], [4.488, 10.1, 8.067], [6.295, 1.896, 7.21], [1.839, 5.475, 10.417], [0.235, 5.385, 12.727], [5.653, 8.899, 5.893], [4.717, 10.113, 6.458], [10.487, 3.394, 6.4], [3.85, 1.64, 9.82], [0.306, 8.86, 11.306], [3.173, 7.536, 8.755], [4.694, 5.938, 23.903], [6.535, 4.308, 18.083], [5.113, 5.741, 17.851], [6.133, 9.442, 22.376], [0.193, 4.988, 14.664], [8.627, 1.924, 15.071], [3.804, 2.348, 20.011], [7.804, 0.6, 19.775], [2.32, 7.776, 19.772], [5.677, 10.356, 13.263], [9.195, 0.842, 18.264], [6.36, 5.852, 20.242], [2.252, 5.94, 23.851], [0.882, 2.441, 22.371], [9.945, 9.44, 23.902], [5.018, 0.691, 22.085], [3.578, 6.341, 19.043], [10.331, 2.439, 18.774], [8.776, 9.131, 19.353], [10.267, 7.691, 22.088], [5.077, 9.571, 18.212], [5.019, 7.69, 22.089], [1.149, 5.928, 20.196], [10.268, 4.191, 22.087], [10.457, 9.701, 18.244], [2.252, 2.441, 23.844], [3.168, 8.897, 17.147], [8.799, 4.189, 23.48], [6.136, 2.44, 22.381], [7.747, 4.21, 19.755], [9.945, 5.94, 23.902], [7.399, 7.652, 19.777], [3.66, 9.375, 19.725], [5.018, 4.189, 22.088], [2.294, 0.688, 21.889], [8.914, 2.47, 20.188], [0.884, 5.941, 22.376], [2.252, 9.444, 23.849], [3.546, 4.188, 23.477], [7.503, 2.443, 23.858], [7.546, 4.186, 21.896], [2.972, 8.862, 14.602], [5.266, 2.378, 18.385], [10.47, 5.696, 18.37], [7.546, 0.696, 21.896], [3.944, 3.934, 17.864], [7.545, 7.69, 21.895], [4.693, 9.44, 23.9], [3.546, 0.689, 23.474], [1.171, 2.38, 20.278], [6.133, 5.939, 22.378], [6.46, 2.525, 20.118], [3.547, 7.689, 23.478], [7.503, 9.444, 23.849], [6.384, 9.421, 20.257], [2.296, 4.192, 21.89], [1.119, 9.547, 20.137], [8.798, 7.69, 23.478], [9.947, 2.439, 23.9], [10.267, 0.69, 22.084], [0.909, 7.635, 18.315], [8.977, 1.428, 9.825], [4.694, 2.438, 23.903], [9.126, 3.995, 18.113], [5.804, 2.299, 16.43], [2.615, 0.753, 19.727], [7.503, 5.941, 23.851], [3.548, 3.558, 14.916], [8.804, 6.146, 19.437], [2.296, 7.69, 21.894], [0.883, 9.44, 22.375], [8.799, 0.69, 23.479], [1.851, 6.158, 14.578], [2.151, 10.453, 13.243], [3.866, 0.897, 18.012], [6.028, 7.65, 18.198], [6.752, 5.09, 11.648], [5.249, 9.82, 16.146], [2.197, 6.322, 12.346], [5.002, 5.653, 15.872], [8.869, 4.552, 11.954], [5.159, 1.607, 14.424], [8.751, 4.694, 14.35], [3.199, 0.734, 15.317], [2.479, 2.543, 16.455], [7.561, 3.593, 15.868], [6.007, 3.744, 14.24], [6.417, 0.588, 18.381], [1.488, 7.752, 16.023], [2.698, 4.224, 19.734], [10.412, 6.053, 16.427], [1.246, 0.97, 18.113]]}, "structure_after_r2SCAN": {"cell_angstrom": [10.5, 10.5, 29.0], "elements": "Si O O O O O O O O O Si O Si O O Si Si Si O O O O Si O O O O O Si O O Si O O O Si Si O O O O O O O O Si O Si O O Si Si Si O Si Si Si Si O O Si O O Si O O O Si O O Si O O O Hf Hf Hf O O Hf Hf O O O O Hf O O O Hf O O Hf O O O Hf O O Hf Hf Hf O Hf O O O O Hf O Hf O O O Hf Hf O O O O Hf O Hf O Hf O O O O Hf O O O O O O O Hf O O O O Hf Hf O Ho O O O O Ho O Gd Ho O O Gd Ho O O Ho Ho O O", "tags": "10111111100010110000100100100100111111000100100010111111100011001100011121121111111122221112121212122121122122222111212221212212122211211121122211111111111111111111", "positions_angstrom": [[5.131, 5.068, 11.578], [1.604, 3.578, 8.507], [8.258, 9.515, 9.541], [1.853, 2.94, 11.002], [9.351, 8.12, 11.617], [7.806, 0.333, 11.888], [0.02, 9.084, 16.088], [4.306, 6.217, 10.711], [5.468, 10.332, 10.558], [5.848, 6.997, 8.87], [1.526, 3.075, 6.974], [8.261, 9.441, 5.243], [9.22, 0.954, 11.368], [1.726, 1.472, 6.909], [0.627, 2.987, 14.721], [10.078, 1.805, 14.104], [8.939, 3.014, 5.889], [4.393, 4.19, 6.916], [9.164, 0.213, 7.366], [5.529, 4.785, 5.857], [2.9, 9.728, 10.055], [5.599, 0.946, 6.071], [9.341, 0.075, 5.748], [1.147, 3.83, 17.721], [7.541, 5.536, 7.427], [2.897, 3.779, 6.31], [4.434, 5.45, 13.06], [0.413, 10.182, 5.486], [8.28, 0.438, 8.686], [0.563, 0.56, 14.017], [4.138, 5.215, 8.149], [7.196, 8.347, 5.875], [1.409, 8.395, 12.32], [6.823, 8.419, 11.508], [0.019, 10.421, 11.36], [3.773, 9.482, 15.515], [2.094, 8.716, 9.029], [10.035, 4.034, 10.183], [1.435, 9.415, 7.726], [3.192, 10.084, 5.838], [8.231, 4.339, 5.186], [9.565, 2.14, 12.478], [5.116, 2.912, 7.612], [6.744, 0.899, 8.401], [8.273, 6.892, 9.705], [7.1, 5.345, 5.867], [7.702, 2.66, 6.913], [7.386, 6.855, 8.371], [0.765, 8.271, 9.832], [7.171, 6.848, 5.187], [1.122, 4.07, 9.998], [4.324, 6.492, 9.093], [3.386, 2.444, 11.085], [4.476, 3.633, 11.206], [4.228, 0.099, 9.592], [8.126, 8.265, 10.576], [6.39, 9.965, 11.848], [1.708, 10.411, 6.47], [7.702, 8.119, 7.404], [9.097, 1.572, 5.097], [4.777, 4.551, 14.412], [3.535, 1.48, 12.381], [4.488, 10.1, 8.067], [6.295, 1.896, 7.21], [1.809, 5.459, 10.402], [0.158, 5.534, 12.622], [5.653, 8.899, 5.893], [4.717, 10.113, 6.458], [10.487, 3.394, 6.4], [3.776, 1.633, 9.719], [0.262, 8.791, 11.274], [3.166, 7.555, 8.695], [4.646, 5.765, 23.52], [6.539, 4.088, 17.776], [5.141, 5.56, 17.676], [6.085, 9.268, 21.993], [0.153, 4.947, 14.487], [8.79, 1.792, 15.053], [3.742, 2.173, 19.672], [7.793, 0.421, 19.424], [2.309, 7.618, 19.422], [5.613, 10.239, 13.187], [9.183, 0.663, 17.952], [6.299, 5.668, 19.849], [2.204, 5.767, 23.469], [0.834, 2.267, 21.988], [9.897, 9.267, 23.52], [4.97, 0.518, 21.702], [3.549, 6.162, 18.772], [10.299, 2.274, 18.404], [8.747, 8.949, 18.995], [10.219, 7.517, 21.705], [5.084, 9.384, 17.948], [4.971, 7.516, 21.706], [1.093, 5.76, 19.845], [10.22, 4.018, 21.704], [10.43, 9.539, 17.902], [2.204, 2.267, 23.461], [3.156, 8.728, 16.875], [8.751, 4.015, 23.097], [6.088, 2.267, 21.998], [7.736, 4.028, 19.41], [9.897, 5.766, 23.52], [7.398, 7.481, 19.423], [3.622, 9.203, 19.429], [4.97, 4.016, 21.706], [2.246, 0.514, 21.506], [8.888, 2.307, 19.818], [0.836, 5.768, 21.994], [2.204, 9.27, 23.466], [3.498, 4.014, 23.094], [7.455, 2.269, 23.476], [7.498, 4.012, 21.513], [3.031, 8.67, 14.328], [5.237, 2.187, 18.08], [10.436, 5.556, 18.06], [7.498, 0.522, 21.513], [3.956, 3.773, 17.595], [7.497, 7.516, 21.512], [4.645, 9.266, 23.517], [3.498, 0.515, 23.092], [1.122, 2.221, 19.908], [6.085, 5.765, 21.996], [6.427, 2.35, 19.795], [3.499, 7.515, 23.095], [7.455, 9.27, 23.466], [6.359, 9.235, 19.899], [2.248, 4.018, 21.507], [1.079, 9.381, 19.781], [8.75, 7.516, 23.096], [9.899, 2.265, 23.517], [10.219, 0.516, 21.702], [0.907, 7.477, 17.986], [8.973, 1.419, 9.815], [4.646, 2.264, 23.52], [9.112, 3.848, 17.775], [5.822, 2.113, 16.151], [2.583, 0.574, 19.375], [7.455, 5.768, 23.468], [3.641, 3.419, 14.68], [8.767, 5.962, 19.128], [2.248, 7.516, 21.511], [0.835, 9.267, 21.992], [8.751, 0.516, 23.096], [1.938, 5.925, 14.474], [2.249, 10.34, 13.056], [3.872, 0.69, 17.719], [6.026, 7.467, 17.903], [6.692, 5.085, 11.428], [5.315, 9.517, 15.94], [2.208, 6.304, 12.293], [5.092, 5.505, 15.702], [8.799, 4.576, 11.83], [5.138, 1.569, 14.163], [8.746, 4.491, 14.166], [3.316, 0.537, 15.061], [2.442, 2.387, 16.134], [7.577, 3.421, 15.664], [6.075, 3.639, 14.001], [6.403, 0.42, 18.077], [1.506, 7.634, 15.754], [2.639, 4.047, 19.374], [10.322, 6.027, 16.16], [1.227, 0.805, 17.769]]}, "notes_on_the_results": {"known_limit": "Where our DFT code holds a lanthanide's 4f shell in the core, it uses pslibrary's PAW files with an added f projector. That projector was set by agreement with VASP, so a repeat in VASP isn't wholly independent. "}, "run_times": ["melt and quench of 2 cells with the learned potential PET-MAD, 64 runs (164 atoms): 2,476 to 5,236 s each on 4 vCPUs (AMD EPYC, Intel Xeon).", "r²SCAN relaxation in VASP, 128 runs (164 atoms): 1,748 to 6,874 s each on 16 vCPUs (AMD EPYC, Intel Xeon).", "HSE06 single point in VASP, 4 runs (164 atoms): 1,313 to 2,103 s each on 16 vCPUs (AMD EPYC, Intel Xeon)."]}